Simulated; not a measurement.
{"formula": "Cu2AlBS4", "space_group": "I-4", "property": "lattice thermal conductivity", "of": {"temperature_K": 600}, "method": {"name": "the phonons' Boltzmann equation with three-phonon, four-phonon and isotope scattering, and wave-like tunnelling between branches, on forces from r²SCAN", "program": "The DFT code, phono3py 4.13 and FourPhonon 1.3, with our own scripts for the force constants", "known_error": "In our test of r²SCAN near 300 K on 7 crystals with such strongly damped phonons, it was typically a factor of 1.4 from the measured value, and mostly too low."}, "notes": ["The crystal is taken as perfectly ordered, and any mixing of its elements on one kind of site, as in a solid solution, would usually lower the conductivity, and greatly if their masses differ widely.", "The conductivity is a mean over directions, for the perfect lattice as it is at 0 K, whether or not that survives to this temperature.", "The force constants were fitted to the forces in 178 randomly displaced supercells, with Born charges found by perturbation theory with r²SCAN.", "The strongest bonds set the cubic forces' share, which says little of a loosely held atom.", "The carriers' medians are weighted by the heat that each mode carries, and that of the free path needn't be the product of the other two. These medians follow whichever modes still carry the heat, so more scattering can raise them.", "Branches are counted from the lowest at each wavevector.", "The phonons' mesh has 1,210 wavevectors, and a listed mode's share of the heat is that of all its equivalent wavevectors together. The modes nearest Γ also stand for the longer waves that the mesh misses, so their shares, and those of the lowest frequencies, depend on the mesh. The four-phonon rates are sampled at random, so the lifetime and share of a mode that is scattered mostly that way can be far off.", "Tunnelling between branches is in the conductivity, and is left out of the shares of the heat and of the medians.", "The grains' walls are taken to scatter every phonon. The values by axis within one grain have the bulk crystal's tunnelling.", "An element's sites are numbered in the order in which the structure lists them.", "Wavevectors q are in the reciprocal axes of the conventional cell.", "The remaining notes are on the crystal's structure and ground state.", "r²SCAN puts Cu's and Ag's filled d levels too high, so such a compound's gap is typically 0.6 to 1.1 eV too narrow, and can close."], "caution": "Some of these results are doubtful; see the notes after them.", "structure": {"cell": {"a": 5.122, "c": 9.85}, "sites": [["Cu", "2a", 0, 0, 0], ["Cu", "2c", 0, 0.5, 0.25], ["Al", "2b", 0, 0, 0.5], ["B", "2d", 0, 0.5, 0.75], ["S", "8g", 0.2192, 0.2794, 0.6362]], "relaxed_in": "r²SCAN", "starting_structure": "a calculated one, made by putting other elements into a structure from the Materials Project or the Crystallography Open Database and relaxing it with the learned potential PET-OMat"}, "values": {"conductivity_W_per_m_K": 3.2, "conductivity_by_axis_W_per_m_K": {"a": 3.0, "b": 3.0, "c": 3.6}, "isotopically_pure_conductivity_W_per_m_K": 3.2, "conductivity_in_100_nm_grains_W_per_m_K": 1.9, "conductivity_by_axis_within_one_100_nm_grain_W_per_m_K": {"a": 1.8, "b": 1.8, "c": 1.9}, "frequency_below_which_heat_is_carried_in_100_nm_grains_cm-1": {"50%": 54, "90%": 106}, "percent_of_heat_by_the_lowest_three_branches_in_100_nm_grains": 88, "lattice_thermal_diffusivity_mm2_per_s": 1.3, "isochoric_heat_capacity_MJ_per_m3_K": 2.43, "heat_carriers": {"median_free_path_nm": 73, "median_speed_km_per_s": 3.3, "median_lifetime_ps": 22, "percent_of_heat_capacity_that_carries_half_the_heat": 0.25}, "frequency_below_which_heat_is_carried_cm-1": {"50%": 42, "90%": 79}, "percent_of_heat_by_frequency_cm-1": {"0 to 40": 42, "40 to 60": 35, "60 to 80": 13, "80 to 100": 3, "100 to 120": 1, "over 120": 5}, "percent_of_heat_by_branch": {"1": 36, "2": 35, "3": 23, "4": 1, "5": 1, "6": 0, "7 to 24": 5}, "modes_that_carry_the_most_heat": [{"branch": 3, "at": "q = (1/11, 0, 0)", "equivalent_wavevectors": 4, "frequency_cm-1": 36, "speed_km_per_s": 6.0, "lifetime_ps": 39, "percent_of_heat": 8.4}, {"branch": 3, "at": "q = (0, 0, 1/5)", "equivalent_wavevectors": 2, "frequency_cm-1": 42, "speed_km_per_s": 5.9, "lifetime_ps": 44, "percent_of_heat": 5.5}, {"branch": 2, "at": "q = (1/11, 0, 0)", "equivalent_wavevectors": 4, "frequency_cm-1": 25, "speed_km_per_s": 4.0, "lifetime_ps": 48, "percent_of_heat": 4.8}, {"branch": 1, "at": "q = (1/11, 0, 1/5)", "equivalent_wavevectors": 8, "frequency_cm-1": 26, "speed_km_per_s": 2.9, "lifetime_ps": 45, "percent_of_heat": 4.4}, {"branch": 2, "at": "q = (1/11, 0, 1/5)", "equivalent_wavevectors": 8, "frequency_cm-1": 37, "speed_km_per_s": 3.9, "lifetime_ps": 25, "percent_of_heat": 4.3}, {"branch": 2, "at": "q = (1/11, 1/11, 1/5)", "equivalent_wavevectors": 8, "frequency_cm-1": 36, "speed_km_per_s": 3.2, "lifetime_ps": 36, "percent_of_heat": 3.7}, {"branch": 2, "at": "q = (0, 0, 1/5)", "equivalent_wavevectors": 2, "frequency_cm-1": 26, "speed_km_per_s": 3.8, "lifetime_ps": 70, "percent_of_heat": 3.7}, {"branch": 1, "at": "q = (0, 0, 1/5)", "equivalent_wavevectors": 2, "frequency_cm-1": 26, "speed_km_per_s": 3.8, "lifetime_ps": 70, "percent_of_heat": 3.7}], "heat_capacity_weighted_anharmonic_linewidth_percent_of_frequency": 4.5, "cubic_forces_at_classical_thermal_displacements_percent_of_harmonic": 24, "four_phonon_percent_of_heat_carrying_phonons_scattering": 18, "tunnelling_percent_of_conductivity": 8}, "ground_state": {"method": "r²SCAN", "program": "dft", "energy_above_hull_meV_per_atom": 12, "magnetic_order": "none"}, "notes_on_the_results": {"notes": ["The conductivity would be 21% higher without four-phonon scattering, and unchanged in the relaxation-time approximation.", "Our own correction for the longest sound waves, which phono3py's mesh samples poorly, gives 19% of the conductivity.", "Tunnelling isn't calculated again for the mean values without four-phonon scattering, with one isotope of each element and in grains, but is held at 0.25 W/(m K).", "By the fitted force constants, the lowest optical mode at Γ is 91 cm⁻¹, moving the atoms mostly perpendicular to c, with 81% of its kinetic energy on Cu (45% on Cu2 and 36% on Cu1) and 16% on S; and the lowest mode of the waves that double the cell, at q = (1/2, 1/2, 0), is 80 cm⁻¹, with 83% of its kinetic energy on Cu (48% on Cu1 and 36% on Cu2) and 16% on S.", "At 600 K its phonons are strongly damped. Heat then also shifts their frequencies, which is left out, and can change the value by a third or more.", "A separate calculation of its harmonic spectrum, by frozen waves, found no imaginary mode at its own wavevectors."]}, "run_times": {"this_property": ["Drawing of randomly displaced supercells: 1 s on 4 vCPUs (Intel Xeon).", "r²SCAN single point, 125 runs: from 7 s (24 atoms, 18 k-points) to 2.5 min (40 atoms, 24 k-points) on 4 vCPUs, summing to 41 min.", "r²SCAN single point, 57 runs: from 5 s (32 atoms, 18 k-points) to 26 s (40 atoms, 16 k-points) on 16 vCPUs, summing to 9.3 min.", "r²SCAN DFPT permittivity and Born charges with their ground state (8 atoms, 128 k-points, further k-points of its own for the field's response): 10 s on 16 vCPUs (AMD EPYC).", "phono3py and FourPhonon, phonon Boltzmann transport with three-phonon scattering and randomly sampled four-phonon processes, after a fit of force constants to given forces (8 atoms, 1,210 three-phonon q-points): 2.0 min on 16 vCPUs (AMD EPYC).", "Together these used 5.8 vCPU-hours."]}}